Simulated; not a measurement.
{"formula": "AgGeO(AsO4)", "space_group": "C2/c", "property": "elastic stiffness", "method": {"name": "r²SCAN, from the stresses under strains of about 1% with the atoms relaxed, at 0 K", "program": "dft", "known_error": "In our tests of r²SCAN on semiconductors and insulators without moments, the bulk modulus was typically 6% from the measured one (167 crystals), and the shear modulus 4%, mostly too high (57)."}, "notes": ["The constants are the independent ones, in Voigt's notation, with x along a and y in the plane of a and b.", "The first three moduli are a polycrystal's, as Hill's means of Reuss's and Voigt's bounds, and they give the sound speeds and the Debye temperature. The hydrostatic bulk modulus is a single crystal's, in the limit of zero pressure. The minimum conductivity is Cahill's estimate of what vibrations alone would carry in the same solid fully disordered, at high temperature, and isn't the crystal's.", "An elastically stable crystal can still have unstable vibrations.", "The remaining notes are on the crystal's structure and ground state.", "r²SCAN puts Cu's and Ag's filled d levels too high, so such a compound's gap is typically 0.8 to 1.5 eV too narrow, and can close."], "caution": "Some of these results are doubtful; see the notes after them.", "structure": {"cell": {"a": 6.707, "b": 8.81, "c": 6.83, "beta": 113.94}, "sites": [["Ag", "4e", 0, 0.334, 0.25], ["Ge", "4a", 0, 0, 0], ["As", "4e", 0, 0.6884, 0.25], ["O", "4e", 0, 0.0656, 0.25], ["O", "8f", 0.104, 0.2001, 0.6109], ["O", "8f", 0.195, 0.4262, 0.9226]], "relaxed_in": "r²SCAN", "starting_structure": "a calculated one from the Alexandria database"}, "values": {"bulk_modulus_GPa": 133, "shear_modulus_GPa": 44.9, "young_modulus_GPa": 121, "poisson_ratio": 0.35, "elastically_stable": true, "elastic_constants_GPa": {"C11": 164, "C12": 86.8, "C13": 82.0, "C22": 265, "C23": 105, "C33": 264, "C44": 15.8, "C55": 84.7, "C66": 40.9, "C15": 23.3, "C25": 5.4, "C35": -20.4, "C46": 10.0}, "density_g_per_cm3": 6.04, "hydrostatic_bulk_modulus_GPa": 128, "bulk_modulus_bounds_GPa": [128, 138], "shear_modulus_bounds_GPa": [33.6, 56.2], "universal_anisotropy_index": 3.5, "bulk_over_shear_modulus": 2.96, "young_moduli_along_x_y_z_GPa": [117, 202, 195], "linear_compressibilities_along_x_y_z_per_TPa": [4.54, 1.65, 1.64], "longitudinal_sound_speed_km_per_s": 5.65, "transverse_sound_speed_km_per_s": 2.73, "mean_sound_speed_km_per_s": 3.06, "debye_temperature_K": 404, "minimum_lattice_thermal_conductivity_W_per_m_K": 1.2}, "ground_state": {"method": "r²SCAN", "program": "dft", "energy_above_hull_meV_per_atom": 40, "magnetic_order": "none"}, "notes_on_the_results": {"notes": ["The crystal is so anisotropic that its polycrystal's shear modulus, and what follows from that, is only a rough guide."]}, "run_times": {"this_property": ["r²SCAN relaxation in a fixed cell for the elastic constants, 9 runs (16 atoms, 96 k-points): from 5 s (1 step) to 22 s (6 steps) on 16 vCPUs, summing to 2.0 min."]}}